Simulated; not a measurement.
{"formula": "K2UI2Br4", "space_group": "C2/m", "property": "Bader charges", "method": {"name": "r²SCAN+U (U = 1 eV on uranium), with Bader's analysis of the density", "program": "our DFT code", "known_error": "In our tests on over 100 crystals, our DFT code's and VASP's mean charges of an element differed by 0.01 e in the median, and by about 0.3 e at most, in perchlorates, where our DFT code's match a calculation with all the electrons."}, "notes": ["A Bader charge is not an oxidation state: in a salt it's usually smaller, and in an alloy it also counts how the atoms share the space.", "Our own script averages the atoms' charges, and gives any maximum of the density on a bond between two like atoms of a non-metal or metalloid to those atoms.", "The values leave out spin–orbit coupling.", "The remaining notes are on the crystal's structure and ground state.", "The ground state's moments on uranium are the spins alone, without the orbital moments that spin–orbit coupling brings. The real moments on uranium, and their order, may be quite different, or they may vanish.", "In our tests on UO₂, CeO₂ and CeF₃, the gap in r²SCAN+U was about 1 to 3 eV too narrow (against the measured gaps in Chen and Kaltsoyannis, J. Phys. Chem. C 126, 11426, 2022; Lukens et al., Chemical Science, 2023; and Itoh et al., Journal of Luminescence, 2009).", "r²SCAN+U can choose the wrong magnetic order, or give one to a crystal that really has none."], "caution": "The crystal's structure or ground state is in some doubt; see the notes after the results.", "structure": {"cell": {"a": 13.919, "b": 7.798, "c": 8.028, "beta": 123.79}, "sites": [["K", "4i", 0.2484, 0, 0.792], ["U", "2a", 0, 0, 0], ["I", "4i", 0.2513, 0, 0.3528], ["Br", "8j", 0.0545, 0.2496, 0.8176]], "relaxed_in": "r²SCAN+U (U = 1 eV on uranium)", "starting_structure": "a calculated one from the Alexandria database"}, "values": {"mean_charges_e": {"K": 0.88, "U": 2.18, "I": -0.63, "Br": -0.67}, "mean_basin_volumes_Å3": {"K": 24.2, "U": 20.6, "I": 55.5, "Br": 43.0}}, "ground_state": {"method": "r²SCAN+U", "program": "our DFT code", "energy_above_hull_meV_per_atom": 15, "magnetic_order": "antiferromagnetic"}, "notes_on_the_results": {"notes": ["The basins leave out 3% of the cell, where the density is under 0.001 electrons per bohr³.", "The remaining notes are on the crystal's structure and ground state.", "An order of the f orbitals strains the crystal by up to 0.4% and shifts atoms by up to 0.02 Å, which is averaged out in the structure that is given."]}, "run_times": {"this_property": ["Our DFT code, r²SCAN+U single point with Bader charges (18 atoms, 64 k-points, spin-polarised): 1.7 min on 16 vCPUs (Intel Xeon)."]}}